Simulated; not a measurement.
{"title": "A matched pair for the selective deposition of Ru: Ru(tmm)(CO)₃, with Hthd as the inhibitor, on TiN(100) and on SiO₂", "precursor": "Ru(tmm)(CO)₃ [tricarbonyl(trimethylenemethane)ruthenium]", "inhibitor": "Hthd [2,2,6,6-tetramethyl-3,5-heptanedione (enol)]", "co-reactant": "H₂ [hydrogen]", "series": ["Selective deposition: each precursor, after Hthd [2,2,6,6-tetramethyl-3,5-heptanedione (enol)], on two surfaces. The first is bare TiN(100), and the second is amorphous SiO₂ with 4.1 OH per nm²", "Selective deposition: Ru(tmm)(CO)₃ [tricarbonyl(trimethylenemethane)ruthenium], after each inhibitor, on two surfaces. The first is bare TiN(100), and the second is amorphous SiO₂ with 4.1 OH per nm²"], "method": "Plane-wave PAW DFT, on periodic slabs. Learned potentials quenched any glass and proposed the poses and paths, and r²SCAN+rVV10 refined the lowest, so it gives the structures, bond lengths and charges. The other functionals' energies are single points on those structures, with hybrids only where the slab has a gap. A lower pose or path may exist, and only a few sorts of first reaction were searched. On a layer those were up to three sorts at what is left of the surface, and one attack on the inhibitor.", "known_errors": "Such calculations failed our test of whether they predict a measured selectivity. A kinetic rule, which we fixed beforehand, turned their energies into a call of growth on one surface, on the other, or with no selectivity. It was right for 22 of 50 published cases (44%), where always saying “no selectivity” is right for 25. Of the 25 selective cases it got 6 and had 3 backwards, and it called 9 of the other 25 selective. Where all the functionals agreed it was right for 19 of 38. On 24 further cases it got 11, as does that same guess. This tests the slabs, the energies and that rule together, and says nothing of any one energy's accuracy. The simpler comparisons of rates that are given here weren't tested themselves, and neither they nor the methods' agreement should be read as a forecast of whether or where a film grows. Each surface is one small, ideal patch, which is taken to stay as it is. A rate is that of the most reactive site that was found, however scarce, so a face with few such sites can seem as reactive as one with many. Steps, grain boundaries, dirt, later reactions, the precursor's decomposition in the gas and the growth of nuclei are left out, so a ratio of first steps' rates isn't a film's selectivity. This method's transition states missed our check against measurements: r²SCAN+rVV10 put 18 of 19, mostly of small molecules on silicon and metals, lower against the gas than experiments do, and was off by 0.38 eV on average (76% of their mean size, or 3.7 decades in a rate at 250 °C), and rev-vdW-DF2 by 0.30 eV (59%). A second check judged r²SCAN+rVV10's mean errors by pass marks that we fixed beforehand. Its measurements are mostly of small molecules, and its desorptions mostly of weakly bound ones, near 200 K. The 55 free-energy barriers to desorption from metals were 22% off, mostly too high, which passes, but is no better than guessing one value for all (rev-vdW-DF2 was 30% off, mostly too low, and misses). Without Au and Ag r²SCAN+rVV10's error is 32%, which would miss. The 31 on bare oxides and graphite were 18% off, which passes (rev-vdW-DF2 was 29% off, and misses). The 20 prefactors of desorption were 1.5 decades off, mostly too high, which only just passes, but is no better than guessing one value for all. The 16 free-energy barriers to a first reaction on metals were 26% off, mostly too low, which misses (rev-vdW-DF2 was 26% off, mostly too low, and misses). The 14 free-energy barriers to a layer's decomposition on metals were 51% off, mostly too high, which misses, and is no better than guessing one value for all (rev-vdW-DF2 was 50% off, and misses). The worst was four times too high, in a perfect layer that left its fragments no free site, and 3 more layers gave no value. The 10 chances that a precursor reacts at a collision were 4.2 decades off, too high in 8, which misses, and is no better than guessing one value for all (rev-vdW-DF2 was 4.0 decades off, too high in 8, and misses). About half of those references are our estimates from the dose that saturates a face, whereas the calculation is for its best site. The 12 chances that H₂ or CH₄ reacts at a collision with a metal were 1.6 decades off, too high in 12, which passes (rev-vdW-DF2 was 1.0 decades off, too high in 10, and passes). The 43 full layers' densities were 27% off, which misses. On metals the outcome was right for 42 of 43 molecules that react on heating, and 18 of 27 that leave whole, which misses. Another 5 of its slowest cases hadn't ended. No rate was checked for a precursor of Mo, Ru or Hf, on a native oxide, or for any precursor on a layer. The SiO₂ slab isn't in its lowest form. The values here count from the slab as it was prepared, unless they say otherwise.", "definitions": "Energies are electronic ones, in eV, with no zero-point term. A binding energy, a top and a reaction energy count from the surface and the molecule apart, and are negative where they lie lower. A reaction's top is its highest saddle, or what stands in for one, and its products may lie higher still. Its barrier is that top above the whole molecule's bound state, as it's given. No barrier was searched between that state and the gas or a path's start, so the desorption barrier is taken as the binding's size. A reaction's values are those of the site where its path was followed, and its product may lie lower at another. A table of the fastest reaction's rates takes each method's own fastest at each temperature. But on a layer each reaction's way in from the gas was followed too, and gives the top where it's the harder step. A layer's loss counts from the intact layer, with any co-reactant apart. It's that of one of the better-held molecules, so a weaker one may go sooner, and the last ones later. A method that has no value for it is given r²SCAN+rVV10's in the fates. Those and the uptakes are a freshly dosed layer's, before any co-reactant. A star marks what is bound to the surface, and ·H a molecule or ligand that has taken up a hydrogen.", "rates": {"about": "Rates are by transition-state theory, from each named method's energies on r²SCAN+rVV10's structures, with a value for each temperature. The spread is the range of the methods' logarithms. rev-vdW-DF2 and optB88-vdW are close kin, so their agreement shows little. Gases are ideal, with their translation, rigid rotation, symmetry number and spin. Calculated vibrations are r²SCAN+rVV10's harmonic ones, of the whole molecule and of the surface's light atoms that it engages. A small imaginary one counts as real, and any under 50 cm⁻¹ is raised to that. Estimated vibrations come from a rule of ours, which turns a gas's rigid motions into soft vibrations and is fitted to calculated ones, so their prefactors are only typical ones. On 919 calculated states, most of them outside that fit, it misses the free energy's thermal part by 12% on average (about 13-fold in a rate at 280 °C), and by far more with bulky ligands, so it's shifted to match a like calculated state where there is one. For a bulky precursor that is bonded or reacting on an insulator's layer, that shift instead comes from fits of ours to how tightly its structure is held, made on about 4,000 calculated states. With each face left out in turn, they miss those states' thermal part by 5% on average (about threefold in a rate at 250 °C). They're less sure in the most crowded states, and at a top that is no saddle. On a conductor's layer the same fits are used, and are less sure, since they were made on insulators. They're corrected there by half of their mean miss on the clean face, for that precursor or else for others. Every site is taken to cover 0.2 nm², to match the calculated one, to ignore its neighbours and to trap each molecule that strikes it while it's empty. Desorption follows from that by detailed balance. “At once” marks a constant over kT/h, about 10¹³ s⁻¹, where this theory fails and no spread is given. A reaction's rate is how fast an unreacted site is converted for good, if that were its only reaction. A product can fall back until its by-product leaves, or until a further step uses it up, which is assumed to take a second. Only the time that a site spends unreacted is counted, so a rate can exceed that step's. A layer's group that leaves as a molecule counts as lost only once it's in the gas. An H atom that splits off an arriving molecule on a metal is assumed not to return. The rate includes the wait for a molecule, so it can't exceed the collisions, and methods that all reach that limit may still differ on the barrier. Tunnelling, other conformers and a weakly bound molecule's free gliding are left out, so the spread isn't the whole error. These are single steps on an ideal face, and not rates of growth.", "celsius": [150, 250, 350], "pressures_Pa": {"precursor": 10, "inhibitor": 100, "co-reactant": 100}}, "surfaces": {"TiN(100)": {"is": "bare TiN(100)", "work_function_eV": {"r²SCAN+rVV10": 2.79}}, "SiO₂": {"is": "amorphous SiO₂ with 4.1 OH per nm²", "note": "This is one patch of 1.5 nm² of one glass, whose sites differ from each other and from other patches'. It has strained small rings, and hollows about 5 Å deep.", "its_form_here": "These are the values of another form of the surface, 0.02 eV below the prepared one in r²SCAN+rVV10, to which it relaxed once a molecule was taken off.", "slab's_band_edges_from_the_vacuum_eV": {"r²SCAN+rVV10": {"highest_filled": -7.92, "lowest_empty": -1.73}, "HSE06-D3(BJ)": {"highest_filled": -8.86, "lowest_empty": -1.55}}}}, "precursor_on_the_clean_surfaces": {"TiN(100)": {"cell": "1.16 nm², 104 atoms before the gas, 3×3 k-points and 540 eV", "whole_molecule": {"held_by": "2 bonds between its C and the face's Ti and 3 bonds between its O and the face's Ti", "shortest_distances_Å": {"its C to the face's Ti": 2.13, "its O to the face's Ti": 2.13}, "its_most_stretched_bond": "C–O, by 8%", "bader_charge_of_the_bound_molecule_e": -1.15, "binding_energy_eV": {"r²SCAN+rVV10": -1.53, "rev-vdW-DF2": -1.04, "optB88-vdW": -1.26, "spread": "0.49 eV (32%)"}, "vibrations": "calculated", "desorption": {"log10_prefactor_per_second_at_250_C": 19.3, "log10_rate_constant_per_second": {"r²SCAN+rVV10": [1.7, 5.1, 7.4], "rev-vdW-DF2": [7.6, 9.9, 11.4], "optB88-vdW": [5.0, 7.8, 9.6], "spread": [5.9, 4.8, 4.0]}}}, "fastest_reaction_by_r²SCAN+rVV10_at_250_C": {"equation": "Ru(tmm)(CO)₃ → Ru(tmm)(CO)₂* + CO*", "doubts": ["Some of these results are doubtful; see the notes after them."], "sort": "scission of its Ru–CO bond", "lengths_at_its_top_Å": {"Ru–C, parting": 2.74}, "bader_charge_of_the_gas's_atoms_at_its_end_e": -1.15, "reaction_energy_eV": {"r²SCAN+rVV10": -1.75, "rev-vdW-DF2": -1.32, "optB88-vdW": -1.57, "spread": "0.43 eV (25%)"}, "vibrations": "calculated", "log10_prefactor_per_second_at_250_C": 13.1, "notes_on_the_results": {"doubts": ["By r²SCAN+rVV10 at 250 °C its product mostly falls back, so its rate rests on the assumed further step, and would be higher if that is quicker, as when its parts move apart on the metal or one of them desorbs.", "Its reaction energy is that of a lower form of the product, to which no way was calculated."]}}, "other_reactions": [{"equation": "Ru(tmm)(CO)₃ → RuC₇H₆O₃*, with new covalent bonds", "r²SCAN+rVV10": {"reaction_energy_eV": -1.32}, "notes_on_the_results": {"doubts": ["At 250 °C its product mostly falls back."]}}, {"equation": "Ru(tmm)(CO)₃ → C₇H₅O₃Ru* + H*, by C–H scission, with the H going to the face's N", "r²SCAN+rVV10": {"reaction_energy_eV": 0.11}, "notes_on_the_results": {"doubts": ["At 250 °C its product mostly falls back."]}}]}, "SiO₂": {"cell": "1.45 nm², 101 atoms before the gas, 1×1 k-points and 540 eV", "whole_molecule": {"held_by": "1 hydrogen bond between its O and the face's H", "shortest_distances_Å": {"its O to the face's H": 2.04}, "bader_charge_of_the_bound_molecule_e": 0.04, "binding_energy_eV": {"r²SCAN+rVV10": -0.86, "rev-vdW-DF2": -0.73, "optB88-vdW": -1.06, "HSE06-D3(BJ)": -0.93, "ωB97M-V": -0.89, "spread": "0.33 eV (38%)"}, "vibrations": "calculated", "desorption": {"log10_prefactor_per_second_at_250_C": 17.6, "log10_rate_constant_per_second": {"r²SCAN+rVV10": [8.8, 10.5, 11.6], "rev-vdW-DF2": [10.3, 11.7, 12.7], "optB88-vdW": [6.3, 8.5, 9.9], "HSE06-D3(BJ)": [7.9, 9.8, 11.0], "ωB97M-V": [8.4, 10.2, 11.4], "spread": [4.0, 3.2, 2.8]}}}, "fastest_reaction_by_r²SCAN+rVV10_at_250_C": {"equation": "O–H* + Ru(tmm)(CO)₃ → O–Ru(CO)₃(tmm·H)*", "doubts": ["Some of these results are doubtful; see the notes after them."], "sort": "addition of the face's O–H to its tmm ligand and its Ru", "lengths_at_its_top_Å": {"O–H, parting": 1.51, "Ru–O, forming": 3.41}, "bader_charge_of_the_gas's_atoms_at_its_end_e": 0.73, "reaction_energy_eV": {"r²SCAN+rVV10": -1.23, "rev-vdW-DF2": -1.05, "optB88-vdW": -1.39, "HSE06-D3(BJ)": -1.19, "ωB97M-V": -1.33, "spread": "0.34 eV (28%)"}, "vibrations": "calculated", "log10_prefactor_per_second_at_250_C": 12.0, "notes_on_the_results": {"doubts": ["By r²SCAN+rVV10 at 250 °C its product mostly falls back, so its rate rests on the assumed further step, and would be higher if that is quicker.", "Its reaction energy is that of a lower form of the product, to which no way was calculated."]}}, "other_reactions": [{"equation": "Ru(tmm)(CO)₃ → Ru(tmm)(CO)₂* + CO", "doubts": ["Some of these results are doubtful; see the notes after them."], "r²SCAN+rVV10": {"reaction_energy_with_the_by_product_in_the_gas_eV": 0.93}, "notes_on_the_results": {"doubts": ["Its saddle is very loose, or another motion's."]}}]}}, "inhibitor_on_the_clean_surfaces": {"TiN(100)": {"cell": "1.78 nm², 160 atoms before the gas, 3×3 k-points and 540 eV", "whole_molecule": {"held_by": "2 bonds between its O and the face's Ti and 1 bond between its C and the face's Ti", "shortest_distances_Å": {"its O to the face's Ti": 2.01, "its C to the face's Ti": 2.3}, "its_most_stretched_bond": "C–O, by 14%", "bader_charge_of_the_bound_molecule_e": -1.24, "binding_energy_eV": {"r²SCAN+rVV10": -2.37, "rev-vdW-DF2": -1.81, "optB88-vdW": -2.16, "spread": "0.56 eV (24%)"}, "vibrations": "calculated", "desorption": {"log10_prefactor_per_second_at_250_C": 19.7, "log10_rate_constant_per_second": {"r²SCAN+rVV10": [-8.2, -2.8, 0.8], "rev-vdW-DF2": [-1.5, 2.6, 5.3], "optB88-vdW": [-5.7, -0.8, 2.5], "spread": [6.7, 5.4, 4.5]}}}, "fastest_reaction_by_r²SCAN+rVV10_at_250_C": {"equation": "Hthd → thd* + H*, by O–H scission, with the H going to the face's N", "doubts": ["Some of these results are doubtful; see the notes after them."], "sort": "scission of its O–H bond at the face's N", "lengths_at_its_top_Å": {"O–H, parting": 1.15, "H–N, forming": 1.41}, "bader_charge_of_the_gas's_atoms_at_its_end_e": -0.51, "reaction_energy_eV": {"r²SCAN+rVV10": -2.04, "rev-vdW-DF2": -1.64, "optB88-vdW": -1.94, "spread": "0.40 eV (20%)"}, "vibrations": "calculated", "log10_prefactor_per_second_at_250_C": 14.4, "notes_on_the_results": {"doubts": ["By r²SCAN+rVV10 at 250 °C its H could return within a second, so its rate holds only if that H is carried off."]}}, "other_reactions": [{"equation": "Hthd → C₁₁H₁₉O₂* + H*, by C–H scission, with the H going to the face's N", "r²SCAN+rVV10": {"reaction_energy_eV": -0.36}, "notes_on_the_results": {"doubts": ["At 250 °C its product mostly falls back."]}}]}, "SiO₂": {"cell": "1.45 nm², 101 atoms before the gas, 1×1 k-points and 540 eV", "whole_molecule": {"held_by": "1 hydrogen bond between its O and the face's H", "shortest_distances_Å": {"its O to the face's H": 1.71}, "bader_charge_of_the_bound_molecule_e": 0.04, "binding_energy_eV": {"r²SCAN+rVV10": -1.26, "rev-vdW-DF2": -1.15, "optB88-vdW": -1.53, "HSE06-D3(BJ)": -1.34, "ωB97M-V": -1.33, "spread": "0.38 eV (30%)"}, "vibrations": "calculated", "desorption": {"log10_prefactor_per_second_at_250_C": 18.5, "log10_rate_constant_per_second": {"r²SCAN+rVV10": [4.9, 7.5, 9.3], "rev-vdW-DF2": [6.2, 8.6, 10.2], "optB88-vdW": [1.7, 5.0, 7.1], "HSE06-D3(BJ)": [3.9, 6.7, 8.6], "ωB97M-V": [4.2, 6.9, 8.8], "spread": [4.5, 3.6, 3.1]}}}, "fastest_reaction_by_r²SCAN+rVV10_at_250_C": {"equation": "OH* + Hthd → thd* + H₂O", "sort": "condensation of its O–H with the face's O–H group", "lengths_at_its_top_Å": {"O–H, parting": 1.55, "Si–O, parting": 2.01, "H–O, forming": 1.0, "Si–O, forming": 1.68}, "reaction_energy_with_the_by_product_in_the_gas_eV": {"r²SCAN+rVV10": -0.17, "rev-vdW-DF2": -0.11, "optB88-vdW": -0.48, "HSE06-D3(BJ)": -0.32, "ωB97M-V": -0.36, "spread": "0.37 eV (218%)"}, "the_same_with_the_product_settled_to_a_lower_form_which_the_rates_do_not_use_eV": {"r²SCAN+rVV10": -0.32, "rev-vdW-DF2": -0.19, "optB88-vdW": -0.5, "HSE06-D3(BJ)": -0.35, "ωB97M-V": -0.47, "spread": "0.31 eV (97%)"}, "desorption_barrier_of_the_by_product_eV": {"r²SCAN+rVV10": 0.44, "rev-vdW-DF2": 0.34, "optB88-vdW": 0.41, "HSE06-D3(BJ)": 0.35, "ωB97M-V": 0.4, "spread": "0.10 eV (23%)"}, "vibrations": "calculated", "log10_prefactor_per_second_at_250_C": 12.0}, "other_reactions": [{"equation": "Hthd → thd* + H*, by O–H scission, opening one of the face's Si–O bonds", "doubts": ["Some of these results are doubtful; see the notes after them."], "r²SCAN+rVV10": {"reaction_energy_eV": -0.61}, "notes_on_the_results": {"doubts": ["At 250 °C its product mostly falls back.", "Its reaction energy is that of a lower form of the product, to which no way was calculated."]}}]}}, "inhibitor_layers": {"TiN(100)": {"form": "a layer of C₁₁H₁₉O₂ from Hthd, held by O–Ti bonds (Hthd → C₁₁H₁₉O₂* + ½ H₂)", "molecules_in_the_cell": 3, "molecules_per_nm2": 1.7, "height_Å": 5.9, "bonds_to_the_face": {"O–Ti": {"for_each_molecule": 2.0, "mean_Å": 1.97}}, "share_of_the_face_hidden_from_above": 0.86, "widest_opening_from_above_Å": 2.7, "widest_opening_with_one_missing_Å": 4.3, "energy_of_adding_the_first_eV": {"r²SCAN+rVV10": -2.57, "rev-vdW-DF2": -2.17, "optB88-vdW": -2.51, "spread": "0.40 eV (16%)"}, "loss_by_H₂": {"equation": "C₁₁H₁₉O₂* + H₂ → Hthd + H*", "doubts": ["Its top is the highest structure on the lowest way through all that DFT's search calculated, and may be no true saddle.", "Some of these results are doubtful; see the notes after them."], "note": "In r²SCAN+rVV10 its top is crossed far faster than this, and the rate is set by the escape of what leaves.", "reaction_energy_with_the_by_product_adsorbed_eV": {"r²SCAN+rVV10": 1.21, "rev-vdW-DF2": 1.29, "optB88-vdW": 1.33, "spread": "0.12 eV (10%)"}, "reaction_energy_with_the_by_product_in_the_gas_eV": {"r²SCAN+rVV10": 2.76, "rev-vdW-DF2": 2.46, "optB88-vdW": 2.97, "spread": "0.51 eV (18%)"}, "vibrations": "calculated and estimated", "log10_rate_per_molecule_per_second": {"r²SCAN+rVV10": [-23.2, -16.9, -12.6], "rev-vdW-DF2": [-19.7, -14.0, -10.2], "optB88-vdW": [-25.8, -18.9, -14.4], "spread": [6.1, 4.9, 4.2]}, "notes_on_the_results": {"doubts": ["An approximate top stands in for its transition state, so its rate is rough.", "Its top has no imaginary vibration among the atoms that were moved, so it's very flat, or needs more of the face to move."]}}}, "SiO₂": {"form": "a layer of C₁₁H₁₉O₂ from Hthd, held by O–Si bonds, in place of some of the face's OH (Hthd + OH* → C₁₁H₁₉O₂* + H₂O)", "doubts": ["Some of these results are doubtful; see the notes after them."], "molecules_in_the_cell": 2, "molecules_per_nm2": 1.4, "height_Å": 4.9, "bonds_to_the_face": {"O–Si": {"for_each_molecule": 1.5, "mean_Å": 1.77}}, "hydrogen_bonds": {"the face's O–H to its O": {"for_each_molecule": 0.5, "mean_Å": 1.92}}, "share_of_the_face_hidden_from_above": 0.73, "widest_opening_from_above_Å": 3.4, "widest_opening_with_one_missing_Å": 6.9, "face's_protons_left_in_the_cell": {"O–H": 4}, "energy_of_adding_the_first_eV": {"r²SCAN+rVV10": -0.32, "rev-vdW-DF2": -0.19, "optB88-vdW": -0.5, "HSE06-D3(BJ)": -0.35, "ωB97M-V": -0.46, "spread": "0.31 eV (97%)"}, "loss_by_heat": {"equation": "C₁₁H₁₉O₂* + H* → Hthd", "doubts": ["Some of these results are doubtful; see the notes after them."], "note": "In r²SCAN+rVV10 its top is crossed far faster than this, and the rate is set by the escape of what leaves.", "reaction_energy_with_the_by_product_adsorbed_eV": {"r²SCAN+rVV10": 2.35, "rev-vdW-DF2": 2.04, "optB88-vdW": 2.09, "HSE06-D3(BJ)": 2.39, "ωB97M-V": 2.34, "spread": "0.35 eV (15%)"}, "reaction_energy_with_the_by_product_in_the_gas_eV": {"r²SCAN+rVV10": 3.46, "rev-vdW-DF2": 3.07, "optB88-vdW": 3.61, "HSE06-D3(BJ)": 3.58, "ωB97M-V": 3.58, "spread": "0.54 eV (16%)"}, "vibrations": "calculated", "log10_rate_per_molecule_per_second": {"r²SCAN+rVV10": [-21.0, -13.5, -8.4], "rev-vdW-DF2": [-16.4, -9.7, -5.3], "optB88-vdW": [-22.9, -9.6], "HSE06-D3(BJ)": [-22.5, -14.6, -9.4], "ωB97M-V": [-22.5, -14.6, -9.4]}, "notes_on_the_results": {"doubts": ["The layer is crowded, in that its weakest molecule gains up to 0.5 eV less than a lone one in r²SCAN+rVV10. Any one molecule's loss can relieve that, so a fast loss may only thin the layer."]}}, "loss_by_H₂": {"equation": "C₁₁H₁₉O₂* + H₂ → Hthd + H*", "doubts": ["Some of these results are doubtful; see the notes after them."], "reaction_energy_with_the_by_product_in_the_gas_eV": {"r²SCAN+rVV10": 1.49, "rev-vdW-DF2": 1.33, "optB88-vdW": 1.79, "HSE06-D3(BJ)": 1.47, "ωB97M-V": 1.62, "spread": "0.46 eV (31%)"}, "vibrations": "calculated", "log10_rate_per_molecule_per_second": {"r²SCAN+rVV10": [-19.8, -15.4, -12.4], "rev-vdW-DF2": [-19.1, -14.8, -11.9], "optB88-vdW": [-19.7, -15.3, -12.3], "HSE06-D3(BJ)": [-19.6, -15.2, -12.2], "ωB97M-V": [-21.9, -17.0, -13.8], "spread": [2.8, 2.2, 1.9]}, "notes_on_the_results": {"doubts": ["The layer is crowded, in that its weakest molecule gains up to 0.5 eV less than a lone one in r²SCAN+rVV10. Any one molecule's loss can relieve that, so a fast loss may only thin the layer."]}}, "notes_on_the_results": {"doubts": ["At 200 °C, with the inhibitor at 100 Pa and what it gives off at 0.1 Pa, this layer's free energy is up to 0.2 eV a cell above that of a layer of 1 molecule, by r²SCAN+rVV10 and a lone molecule's thermal terms. So it would fill only with more of the inhibitor, or less of that gas."]}}}, "precursor_on_a_full_layer": {"TiN(100)": {"cell": "1.78 nm², with 256 atoms in the slab and its layer, 2×2 k-points and a cutoff of 540 eV", "not_searched": ["The clean face's reaction Ru(tmm)(CO)₃ → C₇H₅O₃Ru* + H*, by C–H scission, with the H going to the face's N wasn't searched here.", "The clean face's reaction Ru(tmm)(CO)₃ → RuC₇H₆O₃*, with new covalent bonds wasn't searched here."], "whole_molecule": {"held_by": "no bond or hydrogen bond, going by distances", "shortest_distances_Å": {"its H to an inhibitor's H": 2.22}, "height_of_its_Ru_above_the_undisturbed_layer's_highest_heavy_atom_Å": 1.4, "bader_charge_of_the_bound_molecule_e": -0.02, "binding_energy_eV": {"r²SCAN+rVV10": -0.51, "rev-vdW-DF2": -0.37, "optB88-vdW": -0.64, "spread": "0.27 eV (53%)"}, "vibrations": "estimated", "desorption": {"log10_rate_constant_per_second": {"r²SCAN+rVV10": [12.8, "at once", "at once"], "rev-vdW-DF2": ["at once", "at once", "at once"], "optB88-vdW": [11.2, 12.5, "at once"]}}}}, "SiO₂": {"note": "These take the layer as given, though r²SCAN+rVV10 doesn't show it to stay at 150 °C.", "cell": "1.45 nm², with 161 atoms in the slab and its layer, 1×1 k-points and a cutoff of 540 eV", "whole_molecule": {"held_by": "no bond or hydrogen bond, going by distances", "shortest_distances_Å": {"its Ru to an inhibitor's H": 3.2}, "height_of_its_Ru_above_the_undisturbed_layer's_highest_heavy_atom_Å": 0.3, "bader_charge_of_the_bound_molecule_e": 0.0, "binding_energy_eV": {"r²SCAN+rVV10": -0.55, "rev-vdW-DF2": -0.5, "optB88-vdW": -0.75, "HSE06-D3(BJ)": -0.56, "ωB97M-V": -0.59, "spread": "0.25 eV (45%)"}, "vibrations": "estimated", "desorption": {"log10_rate_constant_per_second": {"r²SCAN+rVV10": [12.3, "at once", "at once"], "rev-vdW-DF2": ["at once", "at once", "at once"], "optB88-vdW": [9.9, 11.4, 12.4], "HSE06-D3(BJ)": [12.2, "at once", "at once"], "ωB97M-V": [11.8, 12.9, "at once"]}}}, "other_reactions": [{"equation": "O–H* + Ru(tmm)(CO)₃ → O–Ru(CO)₃(tmm·H)*", "doubts": ["Some of these results are doubtful; see the notes after them."], "notes_on_the_results": {"doubts": ["At 250 °C its product mostly falls back.", "Its saddle wasn't followed down to the reactants and the products.", "The search met a form of the layer that lies 0.32 eV below the one that it was given, and its energies count from that."]}}, {"equation": "[C₁₁H₁₉O₂]* + Ru(tmm)(CO)₃ → [C₁₁H₁₉O₂]Ru(tmm)(CO)₂* + CO, where the inhibitor's group is in square brackets", "doubts": ["Its by-product was started where a simple model of dispersion holds it well, so it may bind more strongly elsewhere on the surface.", "Some of these results are doubtful; see the notes after them."], "r²SCAN+rVV10": {"reaction_energy_with_the_by_product_in_the_gas_eV": 1.43}, "notes_on_the_results": {"doubts": ["Its saddle wasn't followed down to the reactants and the products.", "The search met a form of the layer that lies 0.32 eV below the one that it was given, and its energies count from that."]}}], "notes_on_the_results": {"doubts": ["The search met a form of the layer that lies 0.32 eV below the one that it was given, and its energies count from that."]}}}, "precursor_on_a_layer_with_one_molecule_missing": {"TiN(100)": "Its search failed, or found no lasting reaction though the full layer's did, so no value is given.", "SiO₂": {"note": "These take the layer as given, though r²SCAN+rVV10 doesn't show it to stay at 150 °C.", "cell": "1.45 nm², with 131 atoms in the slab and its layer, 1×1 k-points and a cutoff of 540 eV", "whole_molecule": {"held_by": "no bond or hydrogen bond, going by distances", "shortest_distances_Å": {"its H to the face's Si": 2.97}, "height_of_its_Ru_above_the_undisturbed_layer's_highest_heavy_atom_Å": -1.5, "bader_charge_of_the_bound_molecule_e": 0.0, "binding_energy_eV": {"r²SCAN+rVV10": -0.82, "rev-vdW-DF2": -0.69, "optB88-vdW": -1.03, "HSE06-D3(BJ)": -0.84, "ωB97M-V": -0.88, "spread": "0.34 eV (41%)"}, "vibrations": "estimated", "desorption": {"log10_prefactor_per_second_at_250_C": 17.6, "log10_rate_constant_per_second": {"r²SCAN+rVV10": [9.2, 10.8, 11.9], "rev-vdW-DF2": [10.6, 12.0, 12.8], "optB88-vdW": [6.6, 8.7, 10.1], "HSE06-D3(BJ)": [8.8, 10.5, 11.6], "ωB97M-V": [8.4, 10.2, 11.3], "spread": [4.0, 3.3, 2.7]}}}, "fastest_reaction_by_r²SCAN+rVV10_at_250_C": {"equation": "O–H* + Ru(tmm)(CO)₃ → O–Ru(CO)₃(tmm·H)*", "doubts": ["Some of these results are doubtful; see the notes after them."], "sort": "addition of the face's O–H to its tmm ligand and its Ru", "lengths_at_its_top_Å": {"O–H, parting": 1.54, "H–C, forming": 1.24, "Ru–O, forming": 3.12}, "reaction_energy_eV": {"rev-vdW-DF2": -0.79, "optB88-vdW": -1.16, "HSE06-D3(BJ)": -0.87, "ωB97M-V": -1.01}, "vibrations": "calculated and estimated", "log10_prefactor_per_second_at_250_C": 12.1, "notes_on_the_results": {"doubts": ["By r²SCAN+rVV10 at 250 °C its product mostly falls back, so its rate rests on the assumed further step, and would be higher if that is quicker."]}}}}, "comparison": {"about": "These are calculated steps on ideal slabs, and no forecast of whether or where a film grows, even where the methods agree. A rule that we built on such steps called 22 of 50 published cases of selective deposition rightly (44%), where always saying “no selectivity” gets 25. What follows comes from the same states as the rates above. The precursor's uptake is how often an empty site gains it for at least a second. Where the bound molecule stays that long, every collision is assumed to count, less any that a calculated saddle before that state turns back. Otherwise it's the collisions times the chance of its likeliest reaction that leaves its central atom there. It has a range where a product can fall back or carry that atom off, or where the whole molecule, if it ignored its neighbours, would fill most sites but leaves within a second, as the further step that uses that state up takes a second or no time. Where r²SCAN+rVV10 has a by-product leave within that second, its calculated exit is the further step, and gives no range. By our own criterion the inhibitor stays where a lone molecule takes the layer's form within 100 s at 100 Pa, and then can't return to the gas within a second. A form that loses an H to a metal, or an acidic one to a bare metallic nitride's N or a metal's adsorbed O (whose hop to the metal is assumed), stays instead unless it's over 0.2 eV uphill in free energy, with that H adsorbed or gone as H₂ at 0.1 Pa, and always where we lack the H's energy. The layer is then taken to be complete, unless heat removes one of its molecules, or takes one over the top of a scission on a metal (other than a β hydrogen's), within a second, which may only thin it, and the precursor then has no rate. Nor has it where a form that wouldn't last crosses such a top, or loses one of two fragments other than H, sooner than it returns to the gas. Otherwise, where no form stays the surface is taken to be clean, though a few molecules may still break there, and where only another form does, whose layer wasn't calculated, the precursor has no rate. A layer is full by our own cut-off on what a further molecule gains, and a missing molecule's site is as it was before the inhibitor came. Further bonds, cross-links and reactions of a molecule's leftover ligands are left out, and only a few sorts of loss were searched. A form that has given off a by-product is assumed not to return, though on a hydroxylated oxide it might, by taking a neighbouring OH's proton.", "the_inhibitor's_fate": {"TiN(100)": {"note": "These leave out its decomposition, which has no calculated rate.", "r²SCAN+rVV10": ["stays unless it decomposes", "stays unless it decomposes", "stays unless it decomposes"], "rev-vdW-DF2": ["stays unless it decomposes", "stays unless it decomposes", "stays unless it decomposes"], "optB88-vdW": ["stays unless it decomposes", "stays unless it decomposes", "stays unless it decomposes"]}, "SiO₂": {"r²SCAN+rVV10": ["reacts too slowly to stay", "stays but may not fill its layer", "stays but may not fill its layer"], "rev-vdW-DF2": ["reacts too slowly to stay", "reacts too slowly to stay", "reacts too slowly to stay"], "optB88-vdW": ["reacts too slowly to stay", "stays", "stays"], "HSE06-D3(BJ)": ["reacts too slowly to stay", "stays", "stays but may not fill its layer"], "ωB97M-V": ["reacts too slowly to stay", "stays", "stays"]}}, "log10_of_the_precursor's_uptake_on_TiN(100)_over_that_on_SiO₂": {"without the inhibitor": {"r²SCAN+rVV10": [7.6, "6.8 to 8.0", "3.2 to 9.5"], "rev-vdW-DF2": ["5.3 to 7.1", "2.6 to 7.3", "0.3 to 8.0"], "optB88-vdW": [4.2, "1.8 to 5.7", "-0.4 to 6.8"], "spread": [3.4, 5.0, 3.6]}}, "at_250_C": {"the inhibitor": "By r²SCAN+rVV10, on TiN(100) the inhibitor stays unless it decomposes, and on SiO₂ it stays but may not fill its layer. On TiN(100) no rate is given for the layer's loss by heat. On SiO₂ the full layer's free energy is up to 0.3 eV a cell above that of 1 of its 2 molecules, with its by-product at 0.1 Pa, so it may not fill. By rev-vdW-DF2, on SiO₂ it reacts too slowly to stay.", "without the inhibitor": "By r²SCAN+rVV10, on TiN(100) the precursor is taken up by reacting (Ru(tmm)(CO)₃ → Ru(tmm)(CO)₂* + CO*), at about 10^3 s⁻¹, or at about 10^4 s⁻¹ if the product of another path (Ru(tmm)(CO)₃ → RuC₇H₆O₃*, with new covalent bonds), which can fall back, is used up at once. On SiO₂ the precursor is taken up by reacting (O–H* + Ru(tmm)(CO)₃ → O–Ru(CO)₃(tmm·H)*), at about 10^-4 s⁻¹. Its calculated uptake is at least tenfold faster on TiN(100) by all 3 methods."}}}